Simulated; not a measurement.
{"property": "XPS core-level shifts at a defect", "host": "rutile GeO₂", "formula": "GeO2", "space_group": "P4_2/mnm", "defect": "As on a site of Ge", "symbol": "As_Ge(+1)", "charge": 1, "series": ["Core-level shifts of the host's atoms around a guest on a site of Ge in rutile GeO₂"], "method": "Every value is calculated by DFT, and not measured, in the plane-wave PAW program VASP 6.6.1. The cell has 144 sites, on a lattice from r²SCAN in our DFT code, with one mean-value k-point, a cutoff of 410 eV, a finer grid for the density than usual and the PAW files As_GW, Ge_d_GW and O. The start is the lowest state of this charge in an earlier search of many sites, shapes and spins, in r²SCAN and HSE06. Its relaxation is in the meta-GGA r²SCAN, as a closed shell. That state's bonds, charges and core levels are used to choose at most three atoms, within 5.5 Å of the defect. On that structure, r²SCAN, the screened hybrid HSE06 and the GGA PBEsol give each one's binding energy as the difference of two total energies (ΔSCF), without and with a whole core hole. Its electron leaves the cell, the valence electrons relax, and the atoms and the other core electrons are held. The hole has no spin, and there is no spin–orbit coupling. Such an energy holds a constant of the PAW file, so only its shift is given, from a reference in the same supercell. Our own code aligns each cell with the perfect one by its far atoms' core levels, and takes out the potential of a charged defect's images, as Kumagai and Oba's point charges (Phys. Rev. B 89, 195205) in the crystal's calculated static permittivity. Bader charges are from critic2, with the smooth valence density summed in the whole density's basins, so they can differ from all-electron ones. The warm-ups start from neutral atoms' density, which in a charged cell draws a harmless warning from VASP's mixer (BRMIX).", "definitions": "A positive shift is to a higher binding energy. It's that between two peaks of one sample, with one Fermi level, in the limit of few defects. A defect that moves the Fermi level also moves all the peaks together, which isn't counted. A charged defect's own potential is counted, with no screening by free carriers or by a nearby defect of the other sign. The initial-state part is from the Kohn–Sham core level in the ground state, and the screening part is the rest, which is negative where the electrons screen the hole better than at the reference. The final state is the one that an SCF with a closed shell reached, and there are no satellites, widths or intensities. Few atoms lie beside a dilute defect, so a shift doesn't show that its peak could be seen. A small v is a vacancy.", "lab_check": "This method missed its lab check, whose mark was a mean miss of 25%. On 36 shifts of a host's atom with one or two known bonds changed, r²SCAN's mean miss was 0.63 eV, or 56% of the measured shifts' mean size (59% in HSE06 and 52% in PBEsol). Of the 34 that were measured at 0.3 eV or more, it gave 33 the right sign and 1 almost no shift, but it gave the smaller shift of Si–H in silicon the wrong sign. All are lines of O, C, Si, Ge or As, so no metal's line was checked, and none was measured at a lone defect in a bulk crystal. They are of the same bond at a surface, at an interface or in a film, where its strain, screening and charge differ. Our shift was too large in 13 of the 14 where our defect was charged (mostly O–H), and too small in 15 of the 22 where it was neutral. On 6 shifts between two forms of a guest, mostly in heavily doped or implanted samples, r²SCAN's mean miss was 2.55 eV (89%), with every sign right. Most of that miss is from two shifts in SiO₂ between forms of opposite charge, which it made about 2.5 times too large.", "known_error": "In our tests in r²SCAN, a cell about twice as large moved 35 shifts at 16 charged defects by a mean 0.02 eV (1.5% of their mean size) and at most 0.08, and 12 shifts at 6 neutral ones by a mean 0.04 eV (6%) and at most 0.15, at a deep defect in silicon. A cutoff of 600 eV with harder PAW files for the light elements moved 20 shifts by a mean 0.01 eV (0.7%). Like atoms' core levels in the perfect cells differ by up to 0.04 eV, and mostly by under 0.01, so a shift of under 0.1 eV means little. Searching 61 defects again, with three times the random moves, found a lower state at 7 of their 183 stable charges (4%).", "notes": ["As's own line isn't given, as this defect is the reference for As's other forms in this crystal."], "lines": [{"line": "O 1s", "atom": "O4", "which": "the O whose bonds the defect changes most, or one of several such, which is on or near a site of its own, 1.8 Å from the nearest part of the defect", "neighbours_in_r²SCAN": "1 As at 1.83 Å and 2 Ge at 1.91 to 1.97 Å", "Bader_charge_in_r²SCAN_e": -1.23, "against": "the line of O in the perfect crystal", "shift_eV": {"r²SCAN": 0.73, "HSE06": 0.74, "PBEsol": 0.68}, "agreement_between_methods": "The three methods agree on the sign. They span 0.06 eV, or 8% of their mean size.", "parts_in_r²SCAN_eV": {"initial_state": 0.85, "screening": -0.12}, "alignment_and_images_included_in_r²SCAN_eV": 0.3, "reference_sites_in_r²SCAN": [{"neighbours": "3 Ge at 1.88 to 1.91 Å", "Bader_charge_e": -1.29}]}, {"line": "Ge 2p", "atom": "Ge9", "which": "of the Ge at and around the defect, the one with the largest initial-state shift, which is on or near a site of its own, 2.9 Å from the nearest part of the defect", "neighbours_in_r²SCAN": "6 O at 1.87 to 1.91 Å", "Bader_charge_in_r²SCAN_e": 2.58, "against": "the line of Ge in the perfect crystal", "shift_eV": {"r²SCAN": 0.44, "HSE06": 0.45, "PBEsol": 0.42}, "agreement_between_methods": "The three methods agree on the sign. They span 0.03 eV, or 7% of their mean size.", "parts_in_r²SCAN_eV": {"initial_state": 0.45, "screening": -0.01}, "alignment_and_images_included_in_r²SCAN_eV": 0.28, "reference_sites_in_r²SCAN": [{"neighbours": "6 O at 1.88 to 1.91 Å", "Bader_charge_e": 2.58}]}], "structure_in_r²SCAN": {"shape": "One As lies on a 6-fold site of Ge, with 6 O at 1.83 to 1.86 Å.", "largest_force_eV_per_Å": 0.03, "triplet_above_the_closed_shell_at_this_structure_and_k_point_eV": 3.12, "nearest_and_most_shifted_atoms": {"columns": "atom, x, y and z (Å from the defect's middle), Bader charge (e), and initial-state shift (eV; Ge 2p and O 1s) from its own site in the perfect crystal, or for one of the defect's own atoms from its reference", "rows": ["As1 0.000 0.000 0.000 +2.79 –", "O2 -0.842 0.842 -1.392 -1.23 +0.85", "O3 -0.842 0.842 1.392 -1.23 +0.85", "O4 0.842 -0.842 1.392 -1.23 +0.85", "O5 0.842 -0.842 -1.392 -1.23 +0.85", "O6 -1.313 -1.314 0.000 -1.24 +0.75", "O7 1.314 1.314 0.000 -1.24 +0.75", "Ge8 0.000 0.000 2.887 +2.58 +0.45", "Ge9 0.000 0.000 -2.887 +2.58 +0.45", "O10 1.352 -3.064 0.000 -1.29 +0.29", "O11 3.064 -1.352 0.000 -1.29 +0.29", "O12 -3.064 1.352 0.000 -1.29 +0.29", "O13 -1.352 3.064 0.000 -1.29 +0.29", "O14 -1.341 -1.342 2.869 -1.29 +0.33", "O15 1.342 1.342 -2.868 -1.29 +0.33", "O16 -1.341 -1.342 -2.868 -1.29 +0.33"]}, "primitive_cell_Å": ["0.0000 0.0000 2.8701", "4.4116 0.0000 0.0000", "0.0000 4.4116 0.0000"], "supercell_matrix": [[3, 0, 2], [-3, 2, 0], [-3, 0, 2]], "nearest_image_Å": 12.3}, "run_times": ["r²SCAN relaxation in VASP, with core levels and a triplet's single point (144 atoms): 695 s on 16 vCPUs (Intel Xeon).", "r²SCAN relaxation of the perfect cell in VASP, with core levels (144 atoms): 446 s on 16 vCPUs (AMD EPYC).", "r²SCAN single point in VASP, and its Bader charges in critic2, 2 runs (144 atoms): 398 to 471 s each on 16 vCPUs (AMD EPYC, Intel Xeon).", "r²SCAN single points without a core hole and with each, in VASP, from a semilocal warm-up, 3 runs (144 atoms): 334 to 1,091 s each on 16 vCPUs (AMD EPYC, Intel Xeon).", "HSE06 single point without a core hole, in VASP, from a semilocal warm-up, 2 runs (144 atoms): 1,291 to 1,445 s each on 16 vCPUs (AMD EPYC).", "HSE06 single point with a core hole, in VASP, from a semilocal warm-up, 4 runs (144 atoms): 765 to 1,658 s each on 16 vCPUs (AMD EPYC, Intel Xeon).", "PBEsol single points without a core hole and with each, in VASP, from a semilocal warm-up, 3 runs (144 atoms): 226 to 400 s each on 16 vCPUs (AMD EPYC).", "PBEsol single point without a core hole, in VASP, from a semilocal warm-up (144 atoms): 263 s on 16 vCPUs (AMD EPYC)."]}